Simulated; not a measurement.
{"series": "IrCl(CO)3* + Al* → Ir(CO)3* + AlCl* on IrAl(110)", "what_changes": "the layer that covers the face", "about": "These values are gathered from the members' own records, and the series may have further members that aren't given here. A pair of members is compared in the methods that have both. The methods disagree on it if two put it in opposite orders, each by more than any stated margin, and it's otherwise too close to tell if one is within that margin. Signs are counted likewise. A percentage is null where the mean size is within the margin. Agreement between methods doesn't show that they're right.", "quantities": [{"quantity": "the top above the reactants, in eV", "methods_and_checks": ["Plane-wave PAW DFT. rev-vdW-DF2 made the structures and vibrations, from starts that learned potentials proposed, and r²SCAN+rVV10, optB88-vdW and RPBE are single points on those structures. optB88-vdW is close kin to rev-vdW-DF2, so their agreement shows little. RPBE has no dispersion, so it binds large fragments too weakly, to the slab and to each other. A star marks what is adsorbed. Energies are electronic, with no zero-point energy unless they say so. PET-MAD ran with D3 dispersion. A covered cell keeps its whole layer, and no barrier to getting through that is counted. Against 15 barriers of small molecules on Ru, Rh, Ir and NiAl, derived from measurements (three are those of functionals that match molecular beams, one of them RPBE), the mean absolute error was 0.41 eV (46% of the mean size) in rev-vdW-DF2, 0.50 (55%) in r²SCAN+rVV10, 0.35 (39%) in optB88-vdW and 0.16 (18%) in RPBE. On average rev-vdW-DF2 put the 7 from the gas 0.56 eV (77%) too low, the 5 splittings on the surface 0.29 eV (31%) too low and the 3 recombinations 0.28 eV (22%) too high. In rev-vdW-DF2, 29 differences between them of over 0.2 eV (0.87 on average) were 58% off, and 86% had the right sign. So rev-vdW-DF2 missed our pass mark (0.2 eV and 25%, with differences under 50% off and 85% right in sign). RPBE met it. Trends between faces are barely tested. No measured case had a halogen, a precursor or a large ligand, or was on Mo or a silicide. That check is of clean faces. Among spectators only two values were checked, water's binding among O on Ru and CO's barrier to burning among O on Rh (with 0.44 of a layer, against the measured 0.5), and the mean absolute error was 0.18 eV (20% of the mean size) in rev-vdW-DF2, 0.33 (37%) in r²SCAN+rVV10, 0.18 (21%) in optB88-vdW and 0.27 (30%) in RPBE. These are too few for a pass."], "members": [{"member": "none", "note": "On the lowest proposed path DFT couldn't converge this step's saddle, so the barrier is only an estimate, which may be too high or too low.", "rev-vdW-DF2": 0.05, "r²SCAN+rVV10": 0.14, "optB88-vdW": 0.02, "RPBE": -0.09}, {"member": "Al*, 4 in the cell, or 3.9 a nm²", "note": "On the lowest proposed path DFT couldn't converge this step's saddle, so the barrier is only an estimate, which may be too high or too low. Its own record lists doubts.", "rev-vdW-DF2": -0.13, "r²SCAN+rVV10": -0.22, "optB88-vdW": -0.16, "RPBE": -0.28}], "agreement": {"margin": 0.05, "all methods but RPBE": {"on_each_member's_sign": {"agree": 1, "disagree": 0, "too_close_to_tell": 1}, "on_each_pair's_order": {"agree": 1, "disagree": 0}}, "all methods": {"on_each_member's_sign": {"agree": 1, "disagree": 1}, "on_each_pair's_order": {"agree": 1, "disagree": 0}}, "r²SCAN+rVV10 against rev-vdW-DF2": {"on_each_member's_sign": {"agree": 1, "disagree": 0, "too_close_to_tell": 1}, "on_each_pair's_order": {"agree": 1, "disagree": 0}, "mean_difference": 0.0, "mean_absolute_difference_as_percent_of_the_mean_size": 100.0, "mean_absolute_difference_in_changes_between_members_as_percent_of_their_mean_size": 100.0}, "optB88-vdW against rev-vdW-DF2": {"on_each_member's_sign": {"agree": 1, "disagree": 0, "too_close_to_tell": 1}, "on_each_pair's_order": {"agree": 1, "disagree": 0}, "mean_difference": -0.03, "mean_absolute_difference_as_percent_of_the_mean_size": 33.3, "mean_absolute_difference_in_changes_between_members_as_percent_of_their_mean_size": 0.0}, "RPBE against rev-vdW-DF2": {"on_each_member's_sign": {"agree": 1, "disagree": 0, "too_close_to_tell": 1}, "on_each_pair's_order": {"agree": 1, "disagree": 0}, "mean_difference": -0.145, "mean_absolute_difference_as_percent_of_the_mean_size": 161.1, "mean_absolute_difference_in_changes_between_members_as_percent_of_their_mean_size": 5.6}}}]}